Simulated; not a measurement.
{"formula": "PrNiGa", "space_group": "Pnma", "property": "electric field gradients and quadrupole couplings", "method": {"name": "r²SCAN", "program": "our DFT code", "known_error": "In our tests on 74 crystals, 83 quadrupole couplings of various elements lay typically 10% from the measured ones, and within 25% four times in five, though small ones can be far off."}, "notes": ["The gradients are for atoms at rest. Vzz is the tensor's principal value of largest size. A coupling is the size of eQVzz/h, for the isotope's tabulated quadrupole moment Q (Stone, IAEA, INDC(NDS)-0833, 2021).", "The gradient at Ni is less sure than the known error says. In our repeats of gradients over 0.3 × 10²¹ V/m² that passed our other checks, our DFT code's and VASP's sizes differed by over a quarter at 17 of 48 sites of Ni and 12 of 44 of Ir, against 4% of all others.", "In our tests on five metals of lanthanides with 4f in the core, each relaxed in both codes, our DFT code's and VASP's gradients at atoms other than the lanthanide and Pt differed by up to a quarter, and small ones and their asymmetries by more.", "Any hyperfine field from the 4f moments of Pr is left out.", "The remaining notes are on the crystal's structure and ground state.", "Pr is calculated as trivalent, with its 4f electrons held in the core, so their moment and levels are left out. Its PAW file is pslibrary's, regenerated with an added f projector that was set by agreement with VASP."], "caution": "Some of these results are doubtful; see the notes after them.", "structure": {"cell": {"a": 7.433, "b": 4.567, "c": 6.8}, "sites": [["Pr", "4c", 0.0329, 0.25, 0.1816], ["Ni", "4c", 0.3513, 0.25, 0.9227], ["Ga", "4c", 0.1828, 0.25, 0.6094]], "relaxed_in": "r²SCAN", "starting_structure": "a calculated one from the Materials Project"}, "values": {"sites": {"Pr": {"Vzz_1e21_V_per_m2": null}, "Ni": {"Vzz_1e21_V_per_m2": 1.49, "asymmetry": 0.17, "isotope": "61Ni", "quadrupole_coupling_size_MHz": 5.82, "highest_NQR_line_MHz": 2.93}, "Ga": {"Vzz_1e21_V_per_m2": -4.11, "asymmetry": 0.55, "Vzz_axis": "at 21° to its shortest bond (to Ni)", "isotope": "69Ga", "quadrupole_coupling_size_MHz": 17.0, "highest_NQR_line_MHz": 8.9}}}, "ground_state": {"method": "r²SCAN", "program": "our DFT code", "energy_above_hull_meV_per_atom": 14, "magnetic_order_without_4f_moments": "none"}, "notes_on_the_results": {"notes": ["In 10²¹ V/m², Vzz comes out as +8.8 (asymmetry 0.66) at Pr. That isn't given as a value, since the 4f electrons are frozen as a round shell, which leaves out their own gradient.", "By Löwdin's projections, Ga's p orbital along the axis of Vzz holds 0.86 electrons, and the two across it 0.80 each on average. These counts move charge from anions to cations, so they compare only between sites with like neighbours, and to about 0.03 electron. In our tests an imbalance of under 0.2 electron followed the gradient poorly.", "At Ni, a coarser mesh of k-points may change the gradient by up to a quarter, or by 0.04 × 10²¹ V/m² where it is small.", "The remaining notes are on the crystal's structure and ground state.", "The crystal lies 14 meV per atom above another structure of this formula, one built by analogy with a form of LaNiGa, in space group P2_1/c."]}, "run_times": {"this_property": ["Our DFT code, r²SCAN single point with electric field gradients, 2 runs (12 atoms): 14 s (400 k-points) and 23 s (840 k-points) on 16 vCPUs (AMD EPYC).", "Our DFT code, r²SCAN single point (12 atoms, 400 k-points): 22 s on 16 vCPUs (AMD EPYC).", "Together these used 16 vCPU-minutes."]}}